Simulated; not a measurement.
{"formula": "Ag3PO4", "space_group": "Pmn2_1", "property": "relaxed structure and formation energy", "method": {"name": "r²SCAN", "program": "dft", "known_error": "On oxides and halides in our tests, it missed measured formation enthalpies by 0.07 eV per atom and volumes by 1% on average. Its competing phases and elements may have used any of our builds. Put on one zero, their energies agreed within 0.13 meV per atom in nine of ten, but about one magnetic run in fifty ended in another state."}, "notes": ["A learned potential took the relaxation's first steps, and DFT finished it. No distortion of lower symmetry was looked for, except any that an order of spins or orbitals brings, so the crystal may be unstable against one.", "The hull is built from a list of measured and predicted phases of these elements, in the same method. Most of those were relaxed by a learned potential and then loosely by DFT, which in a few left the potential's cell as it was.", "In our tests the cohesive energies of 22 transition metals missed by 0.4 eV per atom on average, and a compound carries its elements' errors in proportion.", "A label such as Ag1 counts that element's sites, in the structure's order.", "The formation energy is relative to fcc Ag, black P (measured enthalpies usually start from red P or else from white P, which lies higher) and O₂ molecules.", "r²SCAN puts Cu's and Ag's filled d levels too high, so such a compound's gap is typically 0.8 to 1.5 eV too narrow, and can close."], "caution": "Some of these results are doubtful; see the notes after them.", "structure": {"cell": {"a": 6.737, "b": 6.17, "c": 5.415}, "sites": [["Ag", "2a", 0, 0.1896, 0], ["Ag", "4b", 0.2128, 0.2924, 0.4663], ["P", "2a", 0, 0.7933, 0.4612], ["O", "2a", 0, 0.0129, 0.5976], ["O", "2a", 0, 0.8275, 0.179], ["O", "4b", 0.1872, 0.6629, 0.5385]], "relaxed_in": "r²SCAN", "before_relaxation": {"source": "a calculated one from the Open Quantum Materials Database", "space_group": "Pmn2_1", "cell": {"a": 6.727, "b": 6.217, "c": 5.487}, "sites": [["Ag", "2a", 0, 0.1748, 0], ["Ag", "4b", 0.2117, 0.2992, 0.4659], ["P", "2a", 0, 0.7939, 0.4614], ["O", "2a", 0, 0.0166, 0.5907], ["O", "2a", 0, 0.8192, 0.1794], ["O", "4b", 0.1891, 0.6659, 0.5429]]}}, "values": {"formation_energy_eV_per_atom": -1.21, "energy_above_hull_meV_per_atom": 24, "cohesive_energy_eV_per_atom": 4.13, "band_gap_eV": 0.69, "gap_is_direct": true, "least_direct_gap_eV": 0.69, "density_g_per_cm3": 6.18, "volume_Å3_per_atom": 14.07, "magnetic_order": "none", "dimensions_of_bonding": 3, "is_polar": true, "nearest_neighbours_Å": {"P–O": 1.54, "Ag–O": 2.31}, "neighbours": {"Ag1": "4 O (2 at 2.31 and 2 at 2.44 Å) and 2 Ag at 2.97 Å [AgO₄, with angles of 87, 105, 109 and 132°]", "Ag2": "4 O at 2.33 to 2.43 Å and 2 Ag at 2.87 and 2.97 Å [AgO₄, with angles of 94 to 129°]", "P": "4 O (2 at 1.54 and 2 at 1.55 Å)", "O1": "1 P at 1.54 Å and 3 Ag (2 at 2.35 and 1 at 2.44 Å)", "O2": "1 P at 1.54 Å and 3 Ag (2 at 2.37 and 1 at 2.44 Å)", "O3": "1 P at 1.55 Å and 3 Ag (1 at 2.31, 1 at 2.33 and 1 at 2.43 Å)"}, "lowest_mixture_of_other_formulas": [{"formula": "Ag2PO4", "space_group": "Fddd", "share_of_atoms": 0.875, "formation_energy_eV_per_atom": -1.335, "structure_is_by_analogy": true}, {"formula": "Ag", "share_of_atoms": 0.125}], "energy_above_that_mixture_meV_per_atom": -41}, "measured": ["Measured on Ag3PO4 (P-43n): density 6.37 g/cm³.", "Measured on Ag3PO4 (cubic, P-43n): density 6.37 g/cm³ (298 K).", "Measured on Ag3PO4 (P-43n): formation enthalpy -1.2804 eV/atom.", "Measured on Ag3PO4 (P-43n): formation enthalpy -1005 kJ/mol (298 K).", "Measured on Ag3PO4 (P-43n): formation enthalpy -988.31 kJ/mol.", "Measured on Ag3PO4 (P-43n): volume 13.68 Å³/atom (diffraction)."], "notes_on_the_results": {"notes": ["With a gap as narrow as this crystal's, r²SCAN can put the wrong valley lowest, as it does in Ge.", "Through its 4 O, each Ag shares corners with 8 Ag (Ag–O–Ag 75 to 109°) and 4 P. Through its 4 O, P shares corners with 12 Ag.", "The crystal lies 24 meV per atom above another structure of this formula, one built by analogy with a form of Ag₃VO₄, in space group C2/c. That structure has a formation energy of −1.234 eV per atom and 13.8 Å³ per atom, and is listed with 16 atoms in its primitive cell. On its own mesh of k-points, that structure's gap is 0.8 eV in r²SCAN (a full calculation, which looks between those k-points, may find it up to 1 eV narrower, or closed).", "Another structure of this formula, a measured one (COD 1007043) in space group P-43n, lies 12 meV per atom below the crystal.", "No lower state came from starting with parallel or opposed spins.", "The band gap is direct, at Γ. The valence bands are as high at a point near k = (0, 0, 0.24), to within 0.01 eV. Here k is in the reciprocal axes of the conventional cell."]}, "run_times": {"relaxation_and_ground_state": ["The learned potential PET-MAD, first guess at the structure, which DFT may not use (16 atoms): 13 s on 4 vCPUs (AMD EPYC).", "r²SCAN single point, 5 runs (16 atoms): from 14 s (54 k-points, light settings) to 30 s (192 k-points) on 4 vCPUs (AMD EPYC), summing to 1.9 min.", "r²SCAN relaxation (16 atoms, 96 k-points, 7 steps): 17 s on 16 vCPUs (AMD EPYC).", "r²SCAN single point with band energies (16 atoms, 120 k-points, bands at 121 k-points): 23 s on 16 vCPUs (AMD EPYC).", "r²SCAN single point with band energies (16 atoms, 120 k-points, bands at 11 k-points): 24 s on 4 vCPUs (AMD EPYC).", "Together these used 21 vCPU-minutes."]}}